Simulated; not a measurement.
{"formula": "HfPdSi", "space_group": "P2_1/m", "property": "plasma frequency and Fermi velocity", "method": {"name": "r²SCAN", "program": "The DFT code and BoltzTraP2 26.3.1", "known_error": "In our tests on 28 metals, its plasma frequencies missed the measured ones by 13% in the median and were mostly too high, most of all in the magnets Fe and FeSn, at 1.7 and 2.6 times the measured."}, "notes": ["BoltzTraP2 interpolated the bands from 1426 irreducible k-points. The sums over the Fermi surface are at 300 K, without spin–orbit coupling. The plasma frequency is Drude's, unscreened. All electrons are taken to have one mean free path λ, which isn't calculated. Correlations that make electrons heavier are left out."], "values": {"plasma_frequency_eV": 1.85, "rms_fermi_velocity_1e5_m_per_s": 2.96, "resistivity_times_mean_free_path_1e-16_ohm_m2": 45.8, "lowest_plasma_frequency_eV": 1.41, "highest_plasma_frequency_eV": 2.42, "resistivity_times_mean_free_path_along_best_axis_1e-16_ohm_m2": 29.8, "resistivity_times_mean_free_path_along_worst_axis_1e-16_ohm_m2": 66.2}, "structure": {"cell": {"a": 6.573, "b": 3.899, "c": 11.268, "beta": 90.03}, "sites": [["Hf", "2e", 0.0232, 0.25, 0.2083], ["Hf", "2e", 0.5284, 0.25, 0.1208], ["Hf", "2e", 0.6552, 0.25, 0.4214], ["Pd", "2e", 0.0072, 0.25, 0.5912], ["Pd", "2e", 0.1447, 0.25, 0.9587], ["Pd", "2e", 0.6326, 0.25, 0.7056], ["Si", "2e", 0.2424, 0.25, 0.415], ["Si", "2e", 0.2678, 0.25, 0.7498], ["Si", "2e", 0.7572, 0.25, 0.916]], "relaxed_in": "r²SCAN", "starting_structure": "a calculated one from the Alexandria database"}, "ground_state": {"method": "r²SCAN", "program": "dft", "energy_above_hull_meV_per_atom": 8, "magnetic_order": "none"}, "notes_on_the_results": {"notes": ["The plasma frequency is 2.42 eV along b, 1.56 along [101] and 1.41 at 29° from a, with a root mean square of 1.85. On their own k-mesh, these sums have 0.24 states per eV and atom at the Fermi level.", "The resistivity times λ is 29.8 × 10⁻¹⁶ Ω m² along b, 59.7 at 19° from the normal to the ab plane and 66.2 at 19° from a, with a harmonic mean of 45.8.", "The remaining notes are on the crystal's structure and ground state.", "The crystal lies 8 meV per atom above another structure of this formula, a measured one (COD 1522279) in space group Pnma."]}, "run_times": {"this_property": ["r²SCAN single point with band energies, 8 runs (18 atoms, 150 k-points): from 37 s (bands at 72 k-points) to 81 s (bands at 522 k-points) on 16 vCPUs (Intel Xeon), summing to 8.6 min.", "BoltzTraP2, band interpolation and Boltzmann transport, 4 runs (18 atoms, 5 bands): from 3 s (72 irreducible k-points) to 8 s (1,426 irreducible k-points) on 4 vCPUs (AMD EPYC), summing to 17 s.", "Together these used 2.3 vCPU-hours."]}}